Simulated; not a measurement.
{"formula": "Sc8C3NSe3", "space_group": "R-3m", "property": "magnetic ground state among collinear orders", "method": {"name": "r²SCAN", "program": "dft", "known_error": "On metals with no moment on V to Ni or in an f shell in our tests, it told rightly whether a magnet has a net moment or is an antiferromagnet in 4 of 7, gave moments to 7 of 18 that have no magnetic order, and made weak magnets' moments several times too large. Its competing phases and elements may have used any of our builds. Put on one zero, their energies agreed within 0.13 meV per atom in nine of ten, but about one magnetic run in fifty ended in another state."}, "values": {"magnetic_order": "none", "kind_of_order_is_decided_in_this_method": true, "net_moment_μB_per_formula_unit": 0.0}, "structure": {"cell": {"a": 6.886, "c": 18.237}, "sites": [["Sc", "6c", 0, 0, 0.2323], ["Sc", "18h", 0.1655, 0.8345, 0.1008], ["C", "9d", 0.5, 0, 0.5], ["N", "3b", 0, 0, 0.5], ["Se", "9e", 0.5, 0, 0]], "relaxed_in": "r²SCAN", "starting_structure": "a calculated one from the Alexandria database"}, "ground_state": {"method": "r²SCAN", "program": "dft", "energy_above_hull_meV_per_atom": 34}, "notes_on_the_results": {"notes": ["No lower state came from starting with parallel or opposed spins."]}}